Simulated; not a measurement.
{"formula": "K2HgSnTe2Se2", "space_group": "Fmm2", "property": "relaxed structure and formation energy", "method": {"name": "r²SCAN+rVV10", "program": "dft"}, "notes": ["A learned potential took the relaxation's first steps, and DFT finished it. No distortion of lower symmetry was looked for, except any that an order of spins or orbitals brings, so the crystal may be unstable against one.", "The values with spin–orbit coupling rest on a further run, with no atom moved. All the others leave it out.", "The hull is built from a list of measured and predicted phases of these elements, in the same method. Most of those were relaxed by a learned potential and then loosely by DFT, which in a few left the potential's cell as it was.", "Our list of phases has no other structure of this formula, so none was compared.", "Without spin–orbit coupling, a narrow gap in r²SCAN+rVV10 of a compound of Sb, Te, Hg or Tl can be too wide as well as too narrow."], "structure": {"cell": {"a": 11.694, "b": 11.849, "c": 7.205}, "sites": [["K", "8b", 0.25, 0.25, 0], ["Hg", "4a", 0, 0, 0.0083], ["Sn", "4a", 0, 0, 0.4905], ["Te", "8d", 0.1806, 0, 0.7409], ["Se", "8c", 0, 0.1694, 0.2712]], "relaxed_in": "r²SCAN+rVV10", "before_relaxation": {"source": "a calculated one from the Open Quantum Materials Database", "space_group": "Fmm2", "cell": {"a": 11.96, "b": 12.167, "c": 7.343}, "sites": [["K", "8b", 0.25, 0.25, 0], ["Hg", "4a", 0, 0, 0.008], ["Sn", "4a", 0, 0, 0.4901], ["Te", "8d", 0.1788, 0, 0.7393], ["Se", "8c", 0, 0.1665, 0.2713]]}}, "values": {"formation_energy_eV_per_atom": -0.772, "energy_above_hull_meV_per_atom": 14, "cohesive_energy_eV_per_atom": 2.83, "band_gap_eV": 1.19, "gap_is_direct": false, "least_direct_gap_eV": 1.24, "density_g_per_cm3": 5.39, "volume_Å3_per_atom": 31.2, "magnetic_order": "none", "formation_energy_with_spin_orbit_eV_per_atom": -0.773, "band_gap_with_spin_orbit_eV": 1.14, "least_direct_gap_with_spin_orbit_eV": 1.24, "dimensions_of_bonding": 3, "is_polar": true, "nearest_neighbours_Å": {"Sn–Se": 2.56, "Hg–Se": 2.76, "Sn–Te": 2.78, "K–Se": 3.49}, "neighbours": {"K": "4 Se (2 at 3.49 and 2 at 3.64 Å), 4 Te (2 at 3.53 and 2 at 3.59 Å) and 2 K at 3.60 Å", "Hg": "2 Se at 2.76 Å and 2 Te at 2.86 Å [HgSe₂Te₂ tetrahedron, angles 93 to 118°]", "Sn": "2 Se at 2.56 Å and 2 Te at 2.78 Å [SnSe₂Te₂ tetrahedron, angles 99 to 114°]", "Te": "1 Sn at 2.78 Å, 1 Hg at 2.86 Å (Sn–Te–Hg 83°) and 4 K (2 at 3.53 and 2 at 3.59 Å)", "Se": "1 Sn at 2.56 Å, 1 Hg at 2.76 Å (Sn–Se–Hg 82°) and 4 K (2 at 3.49 and 2 at 3.64 Å)"}, "shortest_distances_of_other_pairs_Å": {"Hg–Sn": 3.47}, "lowest_mixture_of_other_formulas": [{"formula": "K2HgSnSe4", "space_group": "I-42m", "share_of_atoms": 0.5, "formation_energy_eV_per_atom": -0.879, "structure_is_from": "the Materials Project"}, {"formula": "K2HgSnTe4", "space_group": "I-42m", "share_of_atoms": 0.5, "formation_energy_eV_per_atom": -0.693, "structure_is_from": "the Materials Project"}], "energy_above_that_mixture_meV_per_atom": 14}, "notes_on_the_results": {"notes": ["Through its 2 Te and 2 Se, Hg shares edges with 2 Sn. Through its 2 Te and 2 Se, Sn shares edges with 2 Hg. That count leaves out K.", "The formation energy is relative to bcc K, solid Hg, grey Sn, trigonal Te and trigonal Se.", "No moments survive from a start with parallel spins.", "The band gap is indirect, from a point near k = (0, 0.15, 0.79) to the zone-boundary point k = (1, 1, 0). At their nearest, the two edges' k-points lie 0.20 Å⁻¹ apart. The least direct gap lies at the zone-boundary point k = (1, 1, 0). Here k is in the reciprocal axes of the conventional cell."], "on_the_method": {"known_error": "On compounds with a large volume per atom in our tests, it missed measured formation enthalpies by 0.06 eV per atom and volumes by 1.7% on average. Its competing phases and elements may have used any of our builds. Put on one zero, their energies agreed within 0.13 meV per atom in nine of ten, but about one magnetic run in fifty ended in another state."}}, "run_times": {"relaxation_and_ground_state": ["The learned potential PET-MAD, first guess at the structure, which DFT may not use (8 atoms): 12 s on 4 vCPUs (AMD EPYC).", "r²SCAN+rVV10 single point, 3 runs (8 atoms): from 5 s (3×3×3 k-mesh) to 34 s (32 k-points, spin-polarised) on 4 vCPUs, summing to 68 s.", "r²SCAN+rVV10 relaxation (8 atoms, 32 k-points, 5 steps): 37 s on 4 vCPUs (AMD EPYC).", "r²SCAN+rVV10 single point with band energies, 4 runs (8 atoms, 32 k-points): from 7 s (bands at 23 k-points) to 16 s (bands at 20 k-points) on 4 vCPUs, summing to 46 s.", "r²SCAN+rVV10+SOC single point with band energies (8 atoms, 3×3×3 k-mesh, bands at 11 k-points): 10 s on 16 vCPUs (Intel Xeon).", "Together these used 14 vCPU-minutes."]}}